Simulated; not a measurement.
{"formula": "KNiInF6", "space_group": "P-31c", "property": "magnetic ground state among collinear orders", "method": {"name": "r²SCAN+U (U = 2.4 eV on Ni)", "program": "dft", "known_error": "On oxides and halides with a U in our tests, it told rightly whether a magnet has a net moment or is an antiferromagnet in 158 of 184, missed measured ordered moments by 0.3 μB on average, and gave an order to 10 of 11 that really have none. Its competing phases and elements may have used any of our builds. Put on one zero, their energies agreed within 0.13 meV per atom in nine of ten, but about one magnetic run in fifty ended in another state."}, "notes": ["The moments are spins alone, and a site's is that within a sphere whose radius is about 0.4 of its atom's shortest bond.", "In our tests on five chlorides and bromides, the gap in r²SCAN with a U was up to 1.5 eV too narrow. We have tested no fluoride, whose gap may be several eV too narrow."], "caution": "Some of these results are doubtful; see the notes after them.", "structure": {"cell": {"a": 5.459, "c": 11.331}, "sites": [["K", "2b", 0, 0, 0], ["In", "2c", "1/3", "2/3", 0.25], ["Ni", "2d", "2/3", "1/3", 0.25], ["F", "12i", 0.0097, 0.3766, 0.6519]], "relaxed_in": "r²SCAN+U (U = 2.4 eV on Ni)", "starting_structure": "a guess, made by putting other elements into a known structure and scaling its cell"}, "values": {"magnetic_order": "ferromagnetic", "kind_of_order_is_decided_in_this_method": false, "net_moment_μB_per_formula_unit": 2.0, "magnetisation_T": 0.16, "site_moments_μB": {"Ni": 1.75}, "list_of_orders": [{"order": "spins opposed in 2/3 of the Ni–Ni pairs at 5.46 Å and 1/3 at 6.48 Å", "energy_meV_per_magnetic_atom": -0.1}, {"order": "spins opposed in 2/3 of the Ni–Ni pairs at 5.46 Å and 2/3 at 6.48 Å", "energy_meV_per_magnetic_atom": -0.1}, {"order": "spins opposed in 2/3 of the Ni–Ni pairs at 5.46 Å and half at 6.48 Å", "energy_meV_per_magnetic_atom": -0.1}, {"order": "parallel spins", "energy_meV_per_magnetic_atom": 0}]}, "ground_state": {"method": "r²SCAN+U", "program": "dft", "energy_above_hull_meV_per_atom": 28}, "notes_on_the_results": {"notes": ["By their coarse meshes of k-points, the list's energies can be several meV off.", "The lowest orders that were compared lie within 1 meV per magnetic atom of each other, so in this method the crystal would order only below about 10 K, if at all, unless other pairs of spins couple more strongly.", "The magnetic order is undecided, since the lowest states are too close to rank with confidence. One of them has opposed spins and no net moment, and the values are for another.", "This is the lowest state found from seven collinear starts. The list's distances and energies, per Ni, are from rougher runs with fewer k-points, on the structure relaxed from parallel spins. The differences below zero are too small for those runs to tell, and the lowest had no final run. The list leaves out further states, from 0.0 up."]}}